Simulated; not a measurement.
{"formula": "NbSiSb", "space_group": "P4/nmm", "property": "vacancy", "of": {"defect": "Si vacancy", "charge": 0}, "method": {"name": "r²SCAN supercell, relaxed in a fixed cell", "program": "dft", "known_error": "In 25 pure metals the vacancy's energy was 0.3 eV from the measured one on average and up to 1.1 eV off; no alloy or metallic compound was checked, and of magnetic compounds only two oxides, whose O vacancies were 0.3 and 0.9 eV too high."}, "notes": ["It is in a supercell of 48 atoms that repeats every 10.3 Å.", "In the compound the chemical potential of Si is at most its element's, and wherever it is lower, the vacancy costs less by as much.", "The values leave out spin–orbit coupling."], "caution": "Some of these results are doubtful; see the notes after them.", "structure": {"origin_choice": 2, "cell": {"a": 3.655, "c": 8.213}, "sites": [["Nb", "2c", 0.25, 0.25, 0.2391], ["Si", "2a", 0.75, 0.25, 0], ["Sb", "2c", 0.25, 0.25, 0.6165]], "relaxed_in": "r²SCAN", "starting_structure": "a calculated one from the Materials Cloud three-dimensional crystals database, as copied in the data set Massive Atomic Diversity"}, "values": {"formation_energy_with_its_atom_put_in_its_element_eV": 2.49, "the_same_with_no_atom_moved_eV": 2.71, "element_as": "Si (space group Fd-3m)", "change_of_net_moment_muB": 0.0}, "ground_state": {"method": "r²SCAN", "program": "dft", "energy_above_hull_meV_per_atom": 0, "magnetic_order": "none"}, "notes_on_the_results": {"notes": ["The energy with no atom moved is rough, since it adds the gain by relaxing as found on the relaxation's coarser k-points.", "Relaxing moves the nearest atoms: 4 Si by 0.03 Å inwards; 4 Nb by 0.03 Å outwards.", "The final run's finer k-points raised the vacancy's energy by 0.11 eV, which is included. A learned potential (PET-OMat) gave DFT its first guess, and found no other low minimum by pushing the atoms around this vacancy."]}, "run_times": {"this_property": ["The learned potential PET-OMat, relaxations of a supercell with a vacancy (47 atoms, 1 defect position): 25 s on 16 vCPUs (Intel Xeon).", "r²SCAN relaxation in a fixed cell, 2 runs (16 k-points, 5 steps): 16 s (47 atoms) and 20 s (48 atoms) on 16 vCPUs (AMD EPYC).", "r²SCAN single point, 3 runs (47 atoms): from 22 s (16 k-points, spin-polarised) to 58 s (200 k-points) on 16 vCPUs (AMD EPYC), summing to 1.8 min.", "r²SCAN single point, 3 runs: from 6 s (6 atoms, 128 k-points) to 39 s (47 atoms, 16 k-points) on 4 vCPUs (AMD EPYC), summing to 62 s.", "Together these used 48 vCPU-minutes.", "Its runs, timed or not, include those on the perfect crystal, but not any shared ones behind its element's energy."]}}